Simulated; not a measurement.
{"series": "IrO* → Ir* + O*, on the clean faces of conductors", "what_changes": "the face", "about": "These values are gathered from the members' own records, and the series may have further members that aren't given here. A pair of members is compared in the methods that have both. The methods disagree on it if two put it in opposite orders, each by more than any stated margin, and it's otherwise too close to tell if one is within that margin. Signs are counted likewise. A percentage is null where the mean size is within the margin. Agreement between methods doesn't show that they're right.", "quantities": [{"quantity": "the reaction's energy, in eV", "methods_and_checks": ["Plane-wave PAW DFT. rev-vdW-DF2 made the structures and vibrations, from starts that learned potentials proposed, and r²SCAN+rVV10, optB88-vdW and RPBE are single points on those structures. optB88-vdW is close kin to rev-vdW-DF2, so their agreement shows little, and RPBE has no dispersion, so it binds large fragments too weakly. A star marks what is adsorbed. Each fragment is alone in its cell on a clean face, where a film that grows is crowded and rough. Energies are electronic, with no zero-point energy unless they say so. Against 9 binding energies of H, O and small molecules on Ru, Rh and Ir, derived from measurements, the mean absolute error was 0.33 eV (29% of the mean size) in rev-vdW-DF2, 0.49 (43%) in r²SCAN+rVV10, 0.33 (29%) in optB88-vdW and 0.29 (25%) in RPBE. In rev-vdW-DF2, all of them were too strong. RPBE's error is mostly that of NH₃ and two alkanes, which it binds too weakly or not at all. In rev-vdW-DF2, 7 differences between them of over 0.2 eV (0.61 on average) were 25% off, and 100% had the right sign. So rev-vdW-DF2 missed our pass mark (0.2 eV and 25%, with differences under 50% off and 85% right in sign). Trends between faces are barely tested. No measured case had a halogen, a precursor or a large ligand, or was on Mo or a compound. In all 26 whole reactions that were checked against tabulated enthalpies (of metal halides, carbonyls and RuO₄), all four methods put the way from the gaseous precursor to the film too far uphill, by a mean 1.6 to 1.9 eV a molecule (47% to 57% of the mean size). Their spread doesn't show this error, and how it's shared among the steps is unknown."], "members": [{"member": "Ir(100)", "rev-vdW-DF2": 0.91, "r²SCAN+rVV10": 0.91, "optB88-vdW": 0.85, "RPBE": 1.16}, {"member": "Ir(111)", "rev-vdW-DF2": 1.0, "r²SCAN+rVV10": 1.01, "optB88-vdW": 0.98, "RPBE": 1.31}, {"member": "Ir(211)", "rev-vdW-DF2": 0.11, "r²SCAN+rVV10": 0.08, "optB88-vdW": 0.08, "RPBE": 0.26}], "agreement": {"margin": 0.05, "all methods but RPBE": {"on_each_member's_sign": {"agree": 3, "disagree": 0}, "on_each_pair's_order": {"agree": 3, "disagree": 0}}, "all methods": {"on_each_member's_sign": {"agree": 3, "disagree": 0}, "on_each_pair's_order": {"agree": 3, "disagree": 0}}, "r²SCAN+rVV10 against rev-vdW-DF2": {"on_each_member's_sign": {"agree": 3, "disagree": 0}, "on_each_pair's_order": {"agree": 3, "disagree": 0}, "mean_difference": -0.00667, "mean_absolute_difference_as_percent_of_the_mean_size": 2.0, "mean_absolute_difference_in_changes_between_members_as_percent_of_their_mean_size": 4.5}, "optB88-vdW against rev-vdW-DF2": {"on_each_member's_sign": {"agree": 3, "disagree": 0}, "on_each_pair's_order": {"agree": 3, "disagree": 0}, "mean_difference": -0.0367, "mean_absolute_difference_as_percent_of_the_mean_size": 5.4, "mean_absolute_difference_in_changes_between_members_as_percent_of_their_mean_size": 4.5}, "RPBE against rev-vdW-DF2": {"on_each_member's_sign": {"agree": 3, "disagree": 0}, "on_each_pair's_order": {"agree": 3, "disagree": 0}, "mean_difference": 0.237, "mean_absolute_difference_as_percent_of_the_mean_size": 35.1, "mean_absolute_difference_in_changes_between_members_as_percent_of_their_mean_size": 18.0}}}, {"quantity": "the barrier, as the rise from the reactants to the highest of them, the top and the products, in eV", "methods_and_checks": ["Plane-wave PAW DFT. rev-vdW-DF2 made the structures and vibrations, from starts that learned potentials proposed, and r²SCAN+rVV10, optB88-vdW and RPBE are single points on those structures. optB88-vdW is close kin to rev-vdW-DF2, so their agreement shows little, and RPBE has no dispersion, so it binds large fragments too weakly. A star marks what is adsorbed. Each fragment is alone in its cell on a clean face, where a film that grows is crowded and rough. Energies are electronic, with no zero-point energy unless they say so. Against 15 barriers of small molecules on Ru, Rh, Ir and NiAl, derived from measurements (three are those of functionals that match molecular beams, one of them RPBE), the mean absolute error was 0.41 eV (46% of the mean size) in rev-vdW-DF2, 0.50 (55%) in r²SCAN+rVV10, 0.35 (39%) in optB88-vdW and 0.16 (18%) in RPBE. On average rev-vdW-DF2 put the 7 from the gas 0.56 eV (77%) too low, the 5 splittings on the surface 0.29 eV (31%) too low and the 3 recombinations 0.28 eV (22%) too high. In rev-vdW-DF2, 29 differences between them of over 0.2 eV (0.87 on average) were 58% off, and 86% had the right sign. So rev-vdW-DF2 missed our pass mark (0.2 eV and 25%, with differences under 50% off and 85% right in sign). RPBE met it. Trends between faces are barely tested. No measured case had a halogen, a precursor or a large ligand, or was on Mo or a silicide. In all 26 whole reactions that were checked against tabulated enthalpies (of metal halides, carbonyls and RuO₄), all four methods put the way from the gaseous precursor to the film too far uphill, by a mean 1.6 to 1.9 eV a molecule (47% to 57% of the mean size). Their spread doesn't show this error, and how it's shared among the steps is unknown."], "members": [{"member": "Ir(100)", "rev-vdW-DF2": 1.67, "r²SCAN+rVV10": 1.69, "optB88-vdW": 1.64, "RPBE": 2.0}, {"member": "Ir(111)", "rev-vdW-DF2": 1.73, "r²SCAN+rVV10": 1.81, "optB88-vdW": 1.69, "RPBE": 2.01}, {"member": "Ir(211)", "rev-vdW-DF2": 1.12, "r²SCAN+rVV10": 1.16, "optB88-vdW": 1.09, "RPBE": 1.34}], "agreement": {"margin": 0.05, "all methods but RPBE": {"on_each_member's_sign": {"agree": 3, "disagree": 0}, "on_each_pair's_order": {"agree": 2, "disagree": 0, "too_close_to_tell": 1}}, "all methods": {"on_each_member's_sign": {"agree": 3, "disagree": 0}, "on_each_pair's_order": {"agree": 2, "disagree": 0, "too_close_to_tell": 1}}, "r²SCAN+rVV10 against rev-vdW-DF2": {"on_each_member's_sign": {"agree": 3, "disagree": 0}, "on_each_pair's_order": {"agree": 3, "disagree": 0}, "mean_difference": 0.0467, "mean_absolute_difference_as_percent_of_the_mean_size": 3.1, "mean_absolute_difference_in_changes_between_members_as_percent_of_their_mean_size": 9.8}, "optB88-vdW against rev-vdW-DF2": {"on_each_member's_sign": {"agree": 3, "disagree": 0}, "on_each_pair's_order": {"agree": 2, "disagree": 0, "too_close_to_tell": 1}, "mean_difference": -0.0333, "mean_absolute_difference_as_percent_of_the_mean_size": 2.2, "mean_absolute_difference_in_changes_between_members_as_percent_of_their_mean_size": 1.6}, "RPBE against rev-vdW-DF2": {"on_each_member's_sign": {"agree": 3, "disagree": 0}, "on_each_pair's_order": {"agree": 2, "disagree": 0, "too_close_to_tell": 1}, "mean_difference": 0.277, "mean_absolute_difference_as_percent_of_the_mean_size": 18.4, "mean_absolute_difference_in_changes_between_members_as_percent_of_their_mean_size": 18.0}}}]}